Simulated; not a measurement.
{"formula": "Ba8In2Sn", "space_group": "Immm", "property": "magnetic ground state among collinear orders", "method": {"name": "r²SCAN", "program": "dft", "known_error": "On metals with no moment on V to Ni or in an f shell in our tests, it told rightly whether a magnet has a net moment or is an antiferromagnet in 4 of 7, gave moments to 7 of 18 that have no magnetic order, and made weak magnets' moments several times too large. Its competing phases and elements may have used any of our builds. Put on one zero, their energies agreed within 0.13 meV per atom in nine of ten, but about one magnetic run in fifty ended in another state."}, "notes": ["The moments are spins alone, and a site's is that within a sphere whose radius is about 0.4 of its atom's shortest bond.", "A label such as Ba1 counts that element's sites, in the structure's order.", "The values with spin–orbit coupling rest on a further run, with no atom moved and the spins started along c. All the others leave it out.", "The polarisation is averaged over about 0.1 eV."], "caution": "Some of these results are doubtful; see the notes after them.", "structure": {"cell": {"a": 5.855, "b": 9.555, "c": 17.477}, "sites": [["Ba", "4g", 0, 0.3143, 0], ["Ba", "4i", 0, 0, 0.1435], ["Ba", "8l", 0, 0.2216, 0.3434], ["In", "4j", 0.5, 0, 0.3093], ["Sn", "2b", 0, 0.5, 0.5]], "relaxed_in": "r²SCAN", "starting_structure": "a calculated one from the Alexandria database"}, "values": {"magnetic_order": "ferromagnetic", "kind_of_order_is_decided_in_this_method": false, "net_moment_μB_per_formula_unit": 1.53, "magnetisation_T": 0.036, "site_moments_μB": {"Ba1": 0.09, "Ba2": 0.13, "Ba3": 0.05, "In": -0.09}, "spin_polarisation_at_fermi_level_percent": 32, "with_spin_orbit": {"net_spin_moment_μB_per_formula_unit": 1.48}, "without_it_on_the_same_k_points": {"net_spin_moment_μB_per_formula_unit": 1.48}, "list_of_orders": [{"order": "parallel spins", "energy_meV_per_magnetic_atom": 0}, {"order": "no moments", "energy_meV_per_magnetic_atom": 11.5}]}, "ground_state": {"method": "r²SCAN", "program": "dft", "energy_above_hull_meV_per_atom": 71}, "notes_on_the_results": {"notes": ["By their coarse meshes of k-points, the list's energies can be several meV off.", "Another structure of this formula, one from Alexandria in space group C2/m, lies 48 meV per atom below the crystal.", "The magnetic order is undecided, since a rougher run with opposed spins, which are slight within the atomic spheres, ended near or below parallel spins and wasn't followed up. The values are for the lowest of the other states. DFT often gives a metal weak moments that the real one lacks, so this one's may not be real.", "No state is clearly lower than this one, of those found from seven collinear starts. The list's distances and energies, per magnetic atom, are from rougher runs with fewer k-points, on the structure relaxed from parallel spins. With the two compared states relaxed and with the full k-points, the best other state lies 10.8 meV per magnetic atom higher. One rougher run, whose opposed spins are slight within the atomic spheres, ended 2.3 meV per magnetic atom above parallel spins, and isn't counted among the other states. So parallel spins may lead by less or not at all. The atoms that count as magnetic here are half of the Ba and all of the In."]}}